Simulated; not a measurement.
{"fragment": "H", "formula": "H", "covered_by": "NH*, 6 in the cell, or 5.8 a nm²", "face": "Ir(111)", "about": "Part of a network of reactions for the thermal atomic layer deposition of Ir on itself. The slab was cut from the crystal at rev-vdW-DF2's lattice (a = 3.859 Å), and is 11.1 Å thick, with its lowest 67% of atoms held. In rev-vdW-DF2's tests of this slab with Cl, CO and an adatom, a finer k-mesh than the energies' moved an energy of adsorption by up to 0.02 eV (1.0%), a wider cell (where the site was the same) by 0.05 eV (2.3%), and more held layers by 0.06 eV (2.9%), where the percentages are of those energies' mean size.", "method": "Plane-wave PAW DFT in our DFT code. rev-vdW-DF2 made the structures and vibrations, from starts that learned potentials proposed, and r²SCAN+rVV10, optB88-vdW and RPBE are single points on those structures. optB88-vdW is close kin to rev-vdW-DF2, so their agreement shows little. RPBE has no dispersion, so it binds large fragments too weakly, to the slab and to each other. A star marks what is adsorbed. Energies are electronic, with no zero-point energy unless they say so. PET-MAD ran with D3 dispersion. The slab is Ir96, with its lowest 64 atoms held, in a cell of 1.03 nm² by 27.5 Å, with a dipole correction. Its k-mesh is 2×2 shifted for structures and 3×3 shifted for energies, which are extrapolated from a Gaussian smearing of 0.2 eV. Each energy had a search for lower electronic states. rev-vdW-DF2's also tested for a magnet, and the other methods have spin only where it found one. In a bond or a structure the slab's atoms are marked (s) and the layer's (l), and z is from the slab's highest atom under the layer alone. Atoms count as bonded within 1.22 times the sum of their covalent radii plus 0.1 Å, and hollows of different stacking aren't told apart. Wavenumbers are with the slab held still, so by the reduced mass the stretch of a bond to one of its atoms is too low, by up to about half where that atom is much the lighter. The layer is held still too, so the stretch of a heavy atom's bond to one of its light atoms can be several times too low. The layer's copies are spectators, and whatever the equation names is added to them. Every structure has that same count, which stay whole on the slab but are arranged anew, and its energy is taken against the layer alone, as its own search arranged it, which needn't be the lowest way. What is added can squeeze the spectators into the rest of a small cell, which can cost more than on a wide face at this coverage. Only a metal atom that is added, bare or in a complex, may bond to spectators, and not if one of its ligands is their like. Any other bond to one counts as another species, and so as another step. Whether such a layer would form, or last at a process's temperature, isn't tested here.", "the_layer_alone_in_rev-vdW-DF2": {"copies_by_their_bonds": {"N to 3 Ir": 6}}, "known_errors": ["Against 9 binding energies of H, O and small molecules on Ru, Rh and Ir, derived from measurements, the mean absolute error was 0.33 eV (29% of the mean size) in rev-vdW-DF2, 0.49 (43%) in r²SCAN+rVV10, 0.33 (29%) in optB88-vdW and 0.29 (25%) in RPBE. In rev-vdW-DF2, all of them were too strong. RPBE's error is mostly that of NH₃ and two alkanes, which it binds too weakly or not at all. In rev-vdW-DF2, 7 differences between them of over 0.2 eV (0.61 on average) were 25% off, and 100% had the right sign. So rev-vdW-DF2 missed our pass mark (0.2 eV and 25%, with differences under 50% off and 85% right in sign). Trends between faces are barely tested. No measured case had a halogen, a precursor or a large ligand, or was on Mo or a compound.", "That check is of clean faces. Among spectators only two values were checked, water's binding among O on Ru and CO's barrier to burning among O on Rh (with 0.44 of a layer, against the measured 0.5), and the mean absolute error was 0.18 eV (20% of the mean size) in rev-vdW-DF2, 0.33 (37%) in r²SCAN+rVV10, 0.18 (21%) in optB88-vdW and 0.27 (30%) in RPBE. These are too few for a pass.", "A lower arrangement may exist. A fragment that is no step's reactant has seldom had such a start.", "Of 161 random states and tops on covered faces, a search twice as long from another seed found one lower by over 0.1 eV for 29 (18%), by 1.12 eV at most, and only a higher one for 25. It found one for 1 of the 2 that had none.", "In 14 random cases with no spin in the narrower cells, VASP's r²SCAN+rVV10 gave the saddles' heights over their two ends within 0.008 eV of this program's on average (1.0% of their mean size), and 0.04 eV at worst."], "search": "The learned potential PET-MAD relaxed 56 starts, and then 32 changes to the lowest. Another learned potential relaxed the lowest again. DFT relaxed 5 of the proposed structures.", "reaction": "0.5 H2(g) → H*", "its_energy_eV": {"covered": {"rev-vdW-DF2": -0.5, "r²SCAN+rVV10": -0.63, "optB88-vdW": -0.46, "RPBE": -0.35, "range": "0.28 eV, 58% of their mean size (0.17 eV without RPBE)", "signs": "agree"}, "clean": {"rev-vdW-DF2": -0.5, "r²SCAN+rVV10": -0.62, "optB88-vdW": -0.47, "RPBE": -0.37}}, "rise_from_the_clean_face_eV": {"rev-vdW-DF2": 0.0, "r²SCAN+rVV10": -0.01, "optB88-vdW": 0.01, "RPBE": 0.02, "range": "0.03 eV, of values near zero (0.02 eV without RPBE)", "signs": "too near zero to tell"}, "in_rev-vdW-DF2": {"bonded": "H to 1 Ir", "bonded_on_the_clean_face": "H to 1 Ir", "bonds_to_the_slab_Å": {"H1–Ir(s)": [1.61]}, "bader_charge_e": -0.12, "work_function_eV": {"the_layer_alone": 3.56, "with_it": 3.58}, "wavenumbers_cm-1": "505 509 2077", "to_the_nearest_spectators_Å": ["H1–N(l) 3.21", "H1–N(l) 3.22", "H1–N(l) 3.23"], "structure_Å": "H1 0.00 0.00 1.47; Ir(s) 0.00 0.01 -0.13; N(l) 0.07 -3.19 1.12; N(l) -2.80 1.55 1.12; N(l) 2.75 1.67 1.12"}, "run_times": ["a search for a fragment's layers with the learned potential PET-MAD (136 atoms): 1,955 s on 16 vCPUs (AMD EPYC).", "anneals by molecular dynamics, and relaxations with a learned potential, and not DFT (108 atoms): 122 s on one shared H100.", "relaxations with a learned potential, and not DFT, 2 runs (108 to 109 atoms): 1 s each on one shared H100.", "rev-vdW-DF2 relaxation of a slab in our DFT code, 9 runs (108 to 109 atoms): 86 to 375 s each on 16 vCPUs (AMD EPYC, Intel Xeon).", "rev-vdW-DF2 single point on a slab in our DFT code, with a search for lower electronic states, 3 runs (108 to 109 atoms): 45 to 1,077 s each on 16 vCPUs (AMD EPYC, Intel Xeon).", "a search for a fragment's poses with the learned potential PET-MAD (97 atoms): 74 s on 16 vCPUs (Intel Xeon).", "a search for a fragment's poses among spectators with the learned potential PET-MAD (109 atoms): 146 s on 16 vCPUs (Intel Xeon).", "r²SCAN+rVV10 single point on a slab in our DFT code, with a search for lower electronic states, 2 runs (108 to 109 atoms): 196 to 245 s each on 16 vCPUs (AMD EPYC).", "optB88-vdW single point on a slab in our DFT code, with a search for lower electronic states, 2 runs (108 to 109 atoms): 63 to 125 s each on 16 vCPUs (AMD EPYC, Intel Xeon).", "RPBE single point on a slab in our DFT code, with a search for lower electronic states, 2 runs (108 to 109 atoms): 55 to 64 s each on 16 vCPUs (AMD EPYC, Intel Xeon).", "rev-vdW-DF2 force constants of an adsorbate by finite differences in our DFT code (109 atoms): 205 s on 16 vCPUs (AMD EPYC)."]}